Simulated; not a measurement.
{"property": "core-level binding energies and their shifts (XPS)", "surface": "bare α-Al₂O₃(0001)", "species": "MeNH2 (methylamine), adsorbed whole. Its N is bonded to 1 Al of the surface.", "structure_from": "r²SCAN+rVV10 in our DFT code relaxed it, after a search with a learned potential. It's the lowest structure found in which the adsorbate stays whole, and its reactions, which may lead lower, weren't searched for. In that functional it lies at -2.05 eV from the clean slab and the free adsorbate.", "series": ["Core levels after adsorption of ammonia and the methylamines on bare α-Al₂O₃(0001), changing the number of methyl groups", "Core levels after adsorption of ammonia and the primary amines, RNH2, on bare α-Al₂O₃(0001), changing the group R", "Core levels after adsorption of MeNH2 on bare oxides, changing the oxide", "Core levels after adsorption of MeNH2 on α-Al₂O₃(0001), changing how the surface is ended"], "slab": "The slab was cut from the bulk crystal, with 4 Al–O₃–Al layers, of which the lowest is held. Its back is bare and relaxed. Here its cell has 56 Al, 84 O, C, N and 5 H in all, on 1.37 nm², which makes 0.73 of the added species per nm².", "definition": "A binding energy is the energy that takes one electron out of that atom's core shell, with the other electrons relaxed and the nuclei held, as in the main line of an X-ray photoelectron spectrum (XPS). It counts from the clean face's vacuum level, with the substrate's own lines held where they are on the clean face, as spectra are aligned in practice. A measured spectrum counts from the sample's Fermi level, and so lies several eV lower, so it's the distances between the lines here, the substrate's included, that compare with one. A shift is this line less the other, so that a positive one is a higher binding energy. Its initial-state part is the change in the depth of the shell's Kohn–Sham level without a hole, and its final-state part is the rest, which is negative where the hole is better screened. Satellites, multiplets and vibrations are left out.", "method": "Plane-wave PAW DFT in VASP 6.6.1, in r²SCAN, HSE06 and PBEsol, all on that one structure, with a cutoff of 450 eV, real-space projectors, Gaussian smearing of 0.05 eV, the Γ point, and the Coulomb kernel cut off across the vacuum. The PAW files are Al_GW, O, C, N_GW and H. Each energy is the difference of two self-consistent total energies, with and without the hole (ΔSCF). The hole is spherical and has no spin, and the rest of the core is frozen. The runs have no spin. The electron leaves the slab. Our own classical correction turns the thin slab, with a hole in every cell, into a thick solid with one hole. It treats the hole as a charge in a layered dielectric (after Komsa and Pasquarello, Phys. Rev. Lett. 110, 095505, 2013), whose permittivity is the slab's own answer to a field in r²SCAN. With a hole the bands' fillings are held, with few or no empty bands, so VASP's warnings of too few bands and of their order are expected. The energy is minimised until a step gains under 3 meV, or for at most 16 steps (twice, if those still gain over 30), in PBEsol from the ground state's orbitals, and then in each other functional from the last one's. That aims at the state which grows out of the ground state, though where the hole pulls an empty level down, electrons can drift into it. Charges are Bader's, from critic2, and count the hole's own. They're only a rough guide to a shift, since a hole makes its atom's basin swell, and the border between two atoms of one element moves easily. So a species' gain of Bader electrons overstates what the hole draws from the slab, most of all where its atom is bonded to the surface. A bond here is a distance within about 0.4 Å of the sum of two covalent radii.", "scale": "The calculation gives only differences, so each functional is made to match one measured line of each element, which no shift depends on: N 1s at 405.52 eV in NH3 gas (as given by Jana and Herbert, 2023); C 1s at 290.84 eV in CH4 gas (as given by Wang and Chong, 2025); Al 2p3/2 at 72.7 eV from the Fermi level in aluminium (as given by Preobrajenski et al., 2021), with HSE06 made to match r²SCAN on AlCl3 gas instead; O 1s at 539.9 eV in H2O gas (as given by Ozaki et al., 2016). ", "known_errors": "Our lab check was on OH, water and small molecules on oxides, half of them on TiO₂. r²SCAN missed 14 measured shifts between two lines of one element in one sample by 0.30 eV on average, or 11% of their mean size (HSE06 by 0.31 eV and PBEsol by 0.29 eV), and by 1.1 at most, and had the right sign in 14 of the 14 of 0.2 eV or more. It missed 4 distances between lines of unlike elements by 0.34 eV on average, or 0.16% (HSE06 by 0.26 eV and PBEsol by 0.53 eV), and by 0.5 at most. That met our own marks. The scale of Al is set in a metallic crystal, and carries over to other materials less well. On such scales r²SCAN's binding energies of gases were off from measurements by -0.1 to +0.1 eV for Sn, -1.2 to -0.3 eV for Ti, -1.1 to -0.3 eV for Cr, +0.3 to +0.4 eV for Fe and +0.2 to +0.9 eV for Co (at most 0.3%), and no other element was tested. A distance between such a line and another element's has that error too, and shifts between like compounds should be surer. On the molecules by which we chose the PAW files, r²SCAN's shifts differed on average from those of all-electron PySCF, whose whole core relaxes, by 0.04 eV for N (1%; 8 molecules; 0.02 eV in the final-state part alone), 0.05 eV for C (1%; 10 molecules; 0.03 eV in the final-state part alone), 0.15 eV for Al (6%; 6 molecules; 0.09 eV in the final-state part alone) and 0.03 eV for O (2%; 8 molecules; 0.05 eV in the final-state part alone). In tests on a few insulators and semiconductors, a line moved by 0.03 eV on average and 0.16 at most with the holes twice as far apart, at the same coverage (21 holes, in PBEsol); by 0.03 eV on average and 0.10 at most with a thicker slab (9 holes, in PBEsol); by 0.01 eV on average and 0.08 at most with a finer k-mesh (15 holes, in PBEsol); by 0.03 eV on average and 0.13 at most with a cutoff of 600 eV and exact projectors (9 holes, in r²SCAN). Between our thin slabs of one compound, the distance of the substrate's own lines from each other varies by up to about 0.4 eV (0.7 in SrTiO₃). No shift of a surface species from a free molecule was checked against measurements, and such a one also has the error of the face's vacuum level. The lines are for this coverage, and include the field of the species in the other cells. In three PBEsol tests outside metals, a quarter of the coverage moved a line by 0.14 to 0.37 eV, or 14 to 27% of the species' change to the vacuum level. A line also depends on its structure: bonds 0.02 Å shorter moved one molecule's Hf 4f by 0.22 eV.", "substrate": {"about": "Its own lines are of a hole on one atom near the clean slab's middle, which is only 3 Å under its outermost atoms, moved by their initial-state shifts to the mean of that element's atoms there.", "binding_energy_eV": {"Al 2p3/2": {"r²SCAN": 78.69, "HSE06": 78.57, "PBEsol": 78.47}, "O 1s": {"r²SCAN": 535.34, "HSE06": 535.24, "PBEsol": 535.46}}, "electronic_permittivity_in_the_slab's_middle_in_r²SCAN": 3.2, "change_of_the_vacuum_level_from_the_clean_face's_in_r²SCAN_eV": -0.78}, "lines": [{"line": "N 1s", "atom": "N1", "which_is": "N in MeNH2, bonded to 2 H and C, and to Al of the surface", "atoms_like_it_with_itself": 1, "bond_lengths_ang": {"H": [1.02, 1.02], "C": [1.49], "surface Al": [1.96]}, "height_over_the_clean_face's_outermost_heavy_atom_ang": 2.3, "binding_energy_eV": {"r²SCAN": 406.77, "HSE06": 406.81, "PBEsol": 406.77}, "shifts": [{"from": "free MeNH2's N bonded to 2 H and C", "eV": {"r²SCAN": 1.67, "HSE06": 1.69, "PBEsol": 1.63}, "initial-state_part_in_r²SCAN_eV": 2.79, "final-state_part_in_r²SCAN_eV": -1.12}], "in_r²SCAN": {"bader_charge_without_and_with_the_hole_e": [-1.32, -1.29], "species'_gain_of_bader_electrons_with_the_hole": 0.11, "correction_for_the_hole's_images_already_included_eV": 2.54}}, {"line": "C 1s", "atom": "C2", "which_is": "C in MeNH2, bonded to 3 H and N", "atoms_like_it_with_itself": 1, "bond_lengths_ang": {"H": [1.09, 1.09, 1.09], "N": [1.49]}, "height_over_the_clean_face's_outermost_heavy_atom_ang": 2.8, "binding_energy_eV": {"r²SCAN": 292.05, "HSE06": 292.07, "PBEsol": 291.98}, "shifts": [{"from": "free MeNH2's C bonded to 3 H and N", "eV": {"r²SCAN": 0.44, "HSE06": 0.45, "PBEsol": 0.37}, "initial-state_part_in_r²SCAN_eV": 1.43, "final-state_part_in_r²SCAN_eV": -0.99}], "in_r²SCAN": {"bader_charge_without_and_with_the_hole_e": [0.26, -0.8], "species'_gain_of_bader_electrons_with_the_hole": 0.09, "correction_for_the_hole's_images_already_included_eV": 2.59}}, {"line": "Al 2p3/2", "atom": "Al3", "which_is": "surface Al bonded to 3 O, and to N of the species", "atoms_like_it_with_itself": 1, "bond_lengths_ang": {"O": [1.72, 1.72, 1.72], "species N": [1.96]}, "height_over_the_clean_face's_outermost_heavy_atom_ang": 0.3, "binding_energy_eV": {"r²SCAN": 78.29, "HSE06": 78.22, "PBEsol": 78.2}, "shifts": [{"from": "the substrate's own line", "eV": {"r²SCAN": -0.4, "HSE06": -0.35, "PBEsol": -0.28}, "initial-state_part_in_r²SCAN_eV": -0.81, "final-state_part_in_r²SCAN_eV": 0.41}], "in_r²SCAN": {"bader_charge_without_and_with_the_hole_e": [2.46, 2.94], "correction_for_the_hole's_images_already_included_eV": 2.24}}], "agreement_of_the_functionals": {"shifts_whose_sign_they_agree_on": 3, "shifts_whose_sign_they_disagree_on": 0, "their_mean_span": "0.09 eV, or 11% of the shifts' mean size"}, "clean_face's_top_atoms'_binding_energies_in_r²SCAN_eV": ["Al bonded to 3 O, 0.0 Å deep: 79.04", "Al bonded to 6 O, 1.0 Å deep: 78.19", "Al bonded to 6 O, 1.3 Å deep: 78.65"], "structure": {"about": "In Å, with z along the outward normal. The atoms with lines are numbered, and the rest of the species and the slab's nearest atoms follow.", "cell_ang": [[12.576, 0.0, 0.0], [-6.288, 10.891, 0.0], [0.0, 0.0, 21.0]], "atoms": ["N1 0.00 0.00 0.00", "C2 1.05 0.91 0.53", "Al3 -0.01 -0.03 -1.96", "H 2.02 0.55 0.17", "H 0.88 1.90 0.10", "H 1.04 0.95 1.62", "H 0.14 -0.95 0.34", "H -0.92 0.29 0.32", "O 1.54 -0.61 -2.42", "O -0.28 1.60 -2.42", "O -1.29 -1.08 -2.42", "O 2.28 2.01 -2.39", "Al -0.90 -2.60 -3.27", "Al -1.79 2.03 -3.27", "Al 2.66 0.49 -3.27", "O -1.54 0.60 -4.57", "O 0.20 -1.67 -4.57", "O 1.30 0.98 -4.57", "O -2.92 0.94 -2.38", "O 0.61 -3.03 -2.38", "Al 1.77 -2.08 -3.54", "Al -2.68 -0.54 -3.54", "Al 0.88 2.54 -3.54", "O 0.67 4.04 -2.39", "O 4.19 0.08 -2.40", "Al -0.01 -0.03 -5.41"]}, "run_times": ["the ground state of a slab in VASP, in PBEsol and then r²SCAN and then HSE06, with its answer to a field (147 atoms): 1,315 s on 16 vCPUs (AMD EPYC).", "a core hole of a slab in VASP, in PBEsol and then r²SCAN and then HSE06, 3 runs (147 atoms): 718 to 1,259 s each on 16 vCPUs (AMD EPYC)."]}